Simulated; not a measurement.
{"formula": "La2CoTi3O10", "space_group": "I-4m2", "property": "infrared spectrum", "method": {"name": "r²SCAN+U (U = 2.3 eV on Co and 1.4 eV on Ti), from the harmonic vibrations at Γ and the Born charges, with those charges from Berry phases, and with the electronic permittivity in HSE06", "program": "dft", "known_error": "In our tests of r²SCAN on 200 measured infrared and Raman lines of 41 crystals, half of the frequencies were within 1.6% and nine in ten within 7%, soft ones worst, but no intensity was compared with a measurement; none of those tests was on a magnet."}, "notes": ["In our tests HSE06's electronic permittivity was 5% below the measured one in MnO, and 7 to 25% below PBEsol+U's in four oxides.", "By symmetry, the optical modes are 7A1, seen in Raman spectra alone; and 8B2 + 15E, seen in both Raman and infrared spectra.", "Only a few kinds of bond are examined in naming a mode's motion, so it may also stretch others.", "The magnetic order has less symmetry than the atoms, and the modes are averaged over its domains, so any splitting that it causes is left out.", "The lines are at their harmonic, transverse frequencies. Stability away from Γ wasn't calculated. Intensities are areas, averaged over directions and for a mole of the formula as it's written. A relative one has the largest as 100, and is null where symmetry forbids the line. Brackets give the direction of the field that is absorbed. Only the main shares of the kinetic energy are given.", "The remaining notes are on the crystal's structure and ground state.", "In our tests on oxides, the gap in r²SCAN with a U missed measured ones by 0.5 eV on average, and was about as often too wide as too narrow.", "r²SCAN+U can choose the wrong magnetic order, or give one to a crystal that really has none."], "structure": {"cell": {"a": 3.819, "c": 27.241}, "sites": [["La", "4e", 0, 0, 0.4204], ["Co", "2c", 0, 0.5, 0.25], ["Ti", "2a", 0, 0, 0], ["Ti", "4e", 0, 0, 0.1561], ["O", "4e", 0, 0, 0.0712], ["O", "4e", 0, 0, 0.2218], ["O", "4f", 0, 0.5, 0.0006], ["O", "4f", 0, 0.5, 0.1415], ["O", "4f", 0, 0.5, 0.6391]], "relaxed_in": "r²SCAN+U (U = 2.3 eV on Co and 1.4 eV on Ti)", "starting_structure": "a calculated one from the Materials Project"}, "values": {"infrared_active_lines": 23, "strongest_line_cm-1": 236, "its_intensity_km_per_mol": 5829, "total_intensity_km_per_mol": 24946, "highest_polar_longitudinal_frequency_cm-1": 841, "lines": [{"frequency_cm-1": 64, "symmetry": "E (⊥ c)", "relative_intensity": 0, "raman_active": true, "kinetic_energy": "La 72%"}, {"frequency_cm-1": 86, "symmetry": "E (⊥ c)", "relative_intensity": 31, "raman_active": true, "kinetic_energy": "La 41%, O 37%, Co 20%"}, {"frequency_cm-1": 96, "symmetry": "E (⊥ c)", "relative_intensity": 18, "raman_active": true, "kinetic_energy": "O 46%, Co 39%"}, {"frequency_cm-1": 116, "symmetry": "A1", "relative_intensity": null, "raman_active": true, "kinetic_energy": "La 64%, O 19%, Ti 16%"}, {"frequency_cm-1": 130, "symmetry": "B2 (∥ c)", "relative_intensity": 11, "raman_active": true, "kinetic_energy": "Co 50%, O 28%, Ti 20%"}, {"frequency_cm-1": 149, "symmetry": "E (⊥ c)", "relative_intensity": 1, "raman_active": true, "kinetic_energy": "Ti 55%, O 24%, La 18%"}, {"frequency_cm-1": 170, "symmetry": "E (⊥ c)", "relative_intensity": 3, "raman_active": true, "kinetic_energy": "Ti 56%, O 25%"}, {"frequency_cm-1": 184, "symmetry": "B2 (∥ c)", "relative_intensity": 5, "raman_active": true, "kinetic_energy": "La 50%, O 24%, Ti 20%"}, {"frequency_cm-1": 202, "symmetry": "E (⊥ c)", "relative_intensity": 10, "raman_active": true, "kinetic_energy": "Ti 56%, O 39%"}, {"frequency_cm-1": 204, "symmetry": "A1", "relative_intensity": null, "raman_active": true, "kinetic_energy": "O 100%"}, {"frequency_cm-1": 226, "symmetry": "A1", "relative_intensity": null, "raman_active": true, "kinetic_energy": "Ti 48%, La 31%, O 21%"}, {"frequency_cm-1": 236, "symmetry": "E (⊥ c)", "relative_intensity": 100, "raman_active": true, "kinetic_energy": "O 70%, Ti 28%"}, {"frequency_cm-1": 241, "symmetry": "B2 (∥ c)", "relative_intensity": 7, "raman_active": true, "kinetic_energy": "Ti 37%, O 35%, Co 26%"}, {"frequency_cm-1": 253, "symmetry": "E (⊥ c)", "relative_intensity": 29, "raman_active": true, "kinetic_energy": "O 82%"}, {"frequency_cm-1": 268, "symmetry": "E (⊥ c)", "relative_intensity": 2, "raman_active": true, "kinetic_energy": "O 71%, Ti 26%"}, {"frequency_cm-1": 286, "symmetry": "E (⊥ c)", "relative_intensity": 33, "raman_active": true, "kinetic_energy": "O 85%"}, {"frequency_cm-1": 302, "symmetry": "B2 (∥ c)", "relative_intensity": 0, "raman_active": true, "kinetic_energy": "O 95%"}, {"frequency_cm-1": 307, "symmetry": "A1", "relative_intensity": null, "raman_active": true, "kinetic_energy": "O 100%"}, {"frequency_cm-1": 307, "symmetry": "E (⊥ c)", "relative_intensity": 0, "raman_active": true, "kinetic_energy": "O 99%"}, {"frequency_cm-1": 379, "symmetry": "E (⊥ c)", "relative_intensity": 12, "raman_active": true, "kinetic_energy": "O 92%"}, {"frequency_cm-1": 397, "symmetry": "B2 (∥ c)", "relative_intensity": 55, "raman_active": true, "kinetic_energy": "Ti 49%, O 45%"}, {"frequency_cm-1": 470, "symmetry": "B2 (∥ c)", "relative_intensity": 5, "raman_active": true, "kinetic_energy": "O 85%"}, {"frequency_cm-1": 509, "symmetry": "A1", "relative_intensity": null, "raman_active": true, "kinetic_energy": "O 89%"}, {"frequency_cm-1": 552, "symmetry": "E (⊥ c)", "relative_intensity": 17, "raman_active": true, "kinetic_energy": "O 99%", "motion": "stretches Ti–O"}, {"frequency_cm-1": 559, "symmetry": "E (⊥ c)", "relative_intensity": 11, "raman_active": true, "kinetic_energy": "O 99%", "motion": "stretches Ti–O"}, {"frequency_cm-1": 572, "symmetry": "B2 (∥ c)", "relative_intensity": 25, "raman_active": true, "kinetic_energy": "O 88%", "motion": "stretches Ti–O"}, {"frequency_cm-1": 626, "symmetry": "E (⊥ c)", "relative_intensity": 44, "raman_active": true, "kinetic_energy": "O 97%", "motion": "stretches Ti–O"}, {"frequency_cm-1": 655, "symmetry": "A1", "relative_intensity": null, "raman_active": true, "kinetic_energy": "O 98%", "motion": "stretches Ti–O"}, {"frequency_cm-1": 787, "symmetry": "B2 (∥ c)", "relative_intensity": 10, "raman_active": true, "kinetic_energy": "O 75%, Ti 24%", "motion": "stretches Ti–O"}, {"frequency_cm-1": 824, "symmetry": "A1", "relative_intensity": null, "raman_active": true, "kinetic_energy": "O 73%, Ti 27%", "motion": "stretches Ti–O"}]}, "ground_state": {"method": "r²SCAN+U", "program": "dft", "energy_above_hull_meV_per_atom": 49, "magnetic_order": "antiferromagnetic"}, "notes_on_the_results": {"notes": ["The Born charges, as means over directions and each element's atoms, are 4.19 for La, 2.52 for Co, 5.83 for Ti and −2.84 for O. A line's dipole needn't follow from the mean Born charges, since their principal values run from −5.39 to −0.95 for O."]}, "run_times": {"this_property": ["r²SCAN+U finite-difference Γ-point phonons with their ground state (32 atoms, 48 k-points, spin-polarised): 58 min on 16 vCPUs (Intel Xeon).", "r²SCAN+U single point with Berry-phase polarisation, 26 runs (32 atoms, 6×6×6 k-mesh, spin-polarised): 2.6 to 10 min each on 16 vCPUs, summing to 2.8 h.", "HSE06 single point (32 atoms, 24 k-points, spin-polarised): 12 min on 16 vCPUs (Intel Xeon).", "HSE06 DFPT permittivity and Born charges with their ground state (32 atoms, 24 k-points, further k-points of its own for the field's response, spin-polarised): 18 min on 32 vCPUs (Intel Xeon).", "Together these used 73 vCPU-hours."]}}